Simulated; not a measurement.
{"step": "O2* → 2 O*", "covered_by": "C2H5*, 8 in the cell, or 5.9 a nm²", "face": "Ru(10-15)", "about": "Part of a network of reactions for the thermal atomic layer deposition of Ru on itself. The slab was cut from the crystal at rev-vdW-DF2's lattice (a = 2.711, c = 4.276 Å), and is 7.2 Å thick, with its lowest 50% of atoms held. It has narrow (0001) terraces, between steps of both close-packed sorts. In rev-vdW-DF2's tests of this slab with Cl, CO and an adatom, a finer k-mesh than the energies' moved an energy of adsorption by up to 0.01 eV (0.6%), a wider cell (where the site was the same) by 0.01 eV (0.6%), and more held layers by 0.13 eV (7.0%), where the percentages are of those energies' mean size.", "method": "Plane-wave PAW DFT in our DFT code. rev-vdW-DF2 made the structures and vibrations, from starts that learned potentials proposed, and r²SCAN+rVV10, optB88-vdW and RPBE are single points on those structures. optB88-vdW is close kin to rev-vdW-DF2, so their agreement shows little. RPBE has no dispersion, so it binds large fragments too weakly, to the slab and to each other. A star marks what is adsorbed. Energies are electronic, with no zero-point energy unless they say so. PET-MAD ran with D3 dispersion. The slab is Ru80, with its lowest 40 atoms held, in a cell of 1.35 nm² by 25 Å, with a dipole correction. Its k-mesh is 2×2 shifted for structures and 3×3 for energies, which are extrapolated from a Gaussian smearing of 0.2 eV. Each energy had a search for lower electronic states. rev-vdW-DF2's also tested for a magnet, and the other methods have spin only where it found one. In a bond or a structure the slab's atoms are marked (s) and the layer's (l), and z is from the slab's highest atom under the layer alone. Atoms count as bonded within 1.22 times the sum of their covalent radii plus 0.1 Å, and hollows of different stacking aren't told apart. Wavenumbers are with the slab held still, so by the reduced mass the stretch of a bond to one of its atoms is too low, by up to about half where that atom is much the lighter. The layer is held still too, so the stretch of a heavy atom's bond to one of its light atoms can be several times too low. The layer's copies are spectators, and whatever the equation names is added to them. Every structure has that same count, which stay whole on the slab but are arranged anew, and its energy is taken against the layer alone, as its own search arranged it, which needn't be the lowest way. What is added can squeeze the spectators into the rest of a small cell, which can cost more than on a wide face at this coverage. Only a metal atom that is added, bare or in a complex, may bond to spectators, and not if one of its ligands is their like. Any other bond to one counts as another species, and so as another step. Whether such a layer would form, or last at a process's temperature, isn't tested here. Each reactant and product is at its lowest found, in a cell of its own with the whole layer. But O2* was sought by landing the free molecule, so a lower form may lie behind a barrier. A path may pass through such a form, and the values still count from the given one.", "the_layer_alone_in_rev-vdW-DF2": {"copies_by_their_bonds": {"C to 2 Ru; H to 1 Ru": 3, "C to 1 Ru": 2, "C to 3 Ru; H to 1 Ru (×2)": 1, "C to 2 Ru": 1, "C to 3 Ru": 1}}, "search": "The learned potential PET-MAD began 18 scans and 40 guesses with the bonds half made, tried tops in 112 further arrangements of the spectators, and refined the lowest. DFT tried 3 of its lowest paths, and a lower one may exist. Moves between sites, of the spectators too, are taken to be faster than the step.", "known_errors": ["Against 15 barriers of small molecules on Ru, Rh, Ir and NiAl, derived from measurements (three are those of functionals that match molecular beams, one of them RPBE), the mean absolute error was 0.41 eV (46% of the mean size) in rev-vdW-DF2, 0.50 (55%) in r²SCAN+rVV10, 0.35 (39%) in optB88-vdW and 0.16 (18%) in RPBE. On average rev-vdW-DF2 put the 7 from the gas 0.56 eV (77%) too low, the 5 splittings on the surface 0.29 eV (31%) too low and the 3 recombinations 0.28 eV (22%) too high. In rev-vdW-DF2, 29 differences between them of over 0.2 eV (0.87 on average) were 58% off, and 86% had the right sign. So rev-vdW-DF2 missed our pass mark (0.2 eV and 25%, with differences under 50% off and 85% right in sign). RPBE met it. Trends between faces are barely tested. No measured case had a halogen, a precursor or a large ligand, or was on Mo or a silicide.", "That check is of clean faces. Among spectators only two values were checked, water's binding among O on Ru and CO's barrier to burning among O on Rh (with 0.44 of a layer, against the measured 0.5), and the mean absolute error was 0.18 eV (20% of the mean size) in rev-vdW-DF2, 0.33 (37%) in r²SCAN+rVV10, 0.18 (21%) in optB88-vdW and 0.27 (30%) in RPBE. These are too few for a pass.", "A lower arrangement may exist. A fragment that is no step's reactant has seldom had such a start.", "Of 161 random states and tops on covered faces, a search twice as long from another seed found one lower by over 0.1 eV for 29 (18%), by 1.12 eV at most, and only a higher one for 25. It found one for 1 of the 2 that had none.", "In 14 random cases with no spin in the narrower cells, VASP's r²SCAN+rVV10 gave the saddles' heights over their two ends within 0.008 eV of this program's on average (1.0% of their mean size), and 0.04 eV at worst."], "outcome": "The top is a saddle that was converged on DFT's forces, with a negative curvature along its mode. DFT relaxations from its two sides gave the structures before and after it. Those could stop at 0.05 eV/Å, so either may be a shelf and no true minimum.", "top_above_the_reactants_eV": {"covered": {"rev-vdW-DF2": 0.08, "r²SCAN+rVV10": 0.11, "optB88-vdW": 0.09, "RPBE": 0.25, "range": "0.17 eV, 128% of their mean size (0.03 eV without RPBE)"}, "clean": {"rev-vdW-DF2": 0.0, "r²SCAN+rVV10": 0.02, "optB88-vdW": 0.0, "RPBE": 0.0}}, "top_above_the_free_molecule_eV": {"covered": {"rev-vdW-DF2": -2.02, "r²SCAN+rVV10": -1.98, "optB88-vdW": -2.02, "RPBE": -0.72, "range": "1.30 eV, 77% of their mean size (0.04 eV without RPBE)", "signs": "agree"}, "clean": {"rev-vdW-DF2": -2.82, "r²SCAN+rVV10": -2.77, "optB88-vdW": -2.86, "RPBE": -2.23}}, "top_above_the_products_eV": {"covered": {"rev-vdW-DF2": 3.56, "r²SCAN+rVV10": 3.76, "optB88-vdW": 3.58, "RPBE": 3.76, "range": "0.20 eV, 5% of their mean size (0.20 eV without RPBE)"}, "clean": {"rev-vdW-DF2": 3.58, "r²SCAN+rVV10": 3.85, "optB88-vdW": 3.56, "RPBE": 3.42}}, "reaction_energy_eV": {"covered": {"rev-vdW-DF2": -3.47, "r²SCAN+rVV10": -3.65, "optB88-vdW": -3.49, "RPBE": -3.51, "range": "0.18 eV, 5% of their mean size (0.18 eV without RPBE)", "signs": "agree"}, "clean": {"rev-vdW-DF2": -3.57, "r²SCAN+rVV10": -3.83, "optB88-vdW": -3.57, "RPBE": -3.41}}, "rise_of_the_top_from_the_clean_face_eV": {"rev-vdW-DF2": 0.81, "r²SCAN+rVV10": 0.8, "optB88-vdW": 0.84, "RPBE": 1.51, "range": "0.71 eV, 72% of their mean size (0.04 eV without RPBE)", "signs": "agree"}, "rates": {"about": "By transition-state theory, at kT/h over the highest in free energy of the top and the two sides, with no tunnelling, diffusion or count of equivalent paths. Where two fragments meet, a constant is per site, and is to be multiplied by both coverages. The adsorbate's atoms vibrate harmonically on a rigid slab, with imaginary modes and those under 50 cm⁻¹ raised to that, which understates the entropy of what is loosely bound. They leave out the layer's own vibrations and the entropy of its arrangements.", "°C": [200, 300, 400], "forward": {"rev-vdW-DF2_zero_point_change_to_the_top_eV": -0.03, "rev-vdW-DF2_prefactor_over_the_top_at_300_°C_per_s": "9.7e+12", "log10_rate_constant_per_s": {"rev-vdW-DF2": [12.3, 12.5, 12.6], "r²SCAN+rVV10": [12.0, 12.2, 12.4], "optB88-vdW": [12.3, 12.4, 12.5], "RPBE": [10.6, 11.1, 11.4], "range": [1.7, 1.4, 1.2], "range_without_RPBE": [0.3, 0.3, 0.2]}}, "backward": {"rev-vdW-DF2_zero_point_change_to_the_top_eV": -0.05, "rev-vdW-DF2_prefactor_over_the_top_at_300_°C_per_s": "1.8e+13", "log10_rate_constant_per_s": {"rev-vdW-DF2": [-24.2, -17.6, -13.0], "r²SCAN+rVV10": [-26.4, -19.4, -14.5], "optB88-vdW": [-24.5, -17.8, -13.2], "RPBE": [-26.3, -19.4, -14.5], "range": [2.2, 1.8, 1.5], "range_without_RPBE": [2.2, 1.8, 1.5]}}, "from_the_gas": {"about": "Of an ideal gas that is trapped at every collision, and then either leaves or takes this step, on 15 sites a nm². It assumes a free way to where the path begins, which may be a ready hole in the layer, so the real chance may be orders of magnitude lower.", "collisions_per_site_and_s_at_10_Pa": [14000.0, 13000.0, 12000.0], "log10_chance_per_collision_if_the_way_in_is_free": {"rev-vdW-DF2": [0.0, 0.0, 0.0], "r²SCAN+rVV10": [0.0, 0.0, 0.0], "optB88-vdW": [0.0, 0.0, 0.0], "RPBE": [0.0, 0.0, 0.0], "range": [0.0, 0.0, 0.0], "range_without_RPBE": [0.0, 0.0, 0.0]}}}, "in_rev-vdW-DF2": {"apart": {"O2*": "O to 1 Ru; O to 2 Ru", "O*": "O to 2 Ru"}, "along_the_path": {"before": {"eV_against_the_top_on_the_structures_mesh": -0.05, "parting_O1–O2_Å": 1.44, "bonded": "O to 1 Ru (×2)"}, "top": {"eV_against_the_top_on_the_structures_mesh": 0.0, "parting_O1–O2_Å": 1.58, "bonded": "O to 1 Ru (×2)"}, "after": {"eV_against_the_top_on_the_structures_mesh": -1.2, "parting_O1–O2_Å": 2.6, "bonded": "O to 1 Ru (×2)"}}, "at_the_top": {"bonds_to_the_slab_Å": {"O1–Ru(s)": [1.87], "O2–Ru(s)": [1.89]}, "own_bonds_Å": {"O1–O2": 1.58}, "bader_charge_e": -0.97, "bader_charges_e": {"O1": -0.49, "O2": -0.48}, "work_function_eV": {"the_layer_alone": 3.86, "with_it": 4.1}, "wavenumbers_cm-1": "506i 117 218 245 528 554", "to_the_nearest_spectators_Å": ["O2–H(l) 2.36", "O1–H(l) 2.41", "O2–H(l) 2.45"], "structure_Å": "O1 0.00 0.00 1.52; O2 -0.06 1.58 1.56; Ru(s) 0.39 -0.44 -0.26; Ru(s) 0.26 2.14 -0.22; H(l) -2.08 1.82 0.35; H(l) -0.03 -1.93 2.96; H(l) -1.71 3.19 2.39"}}, "doubts": ["The barrier to getting through the layer from the gas has no estimate here, and may be what limits this step.", "Some of these results are doubtful; see the notes after them."], "notes_on_the_results": {"doubts": ["On PET-MAD 7 of 56 starts of O2* broke up, so it may split where it reaches the slab, as most of those starts put it in a ready hole in the layer. Its state is only the lowest that stayed whole.", "In rev-vdW-DF2 2 of 3 starts of O2* on the clean face didn't stay as they were. The lowest of those became 2 O*, 2.82 eV below the given state, which may be short-lived.", "On PET-MAD 13 of 40 starts of O2* on the clean face broke up, so it may split as it lands. Its state is only the lowest that stayed whole."]}, "run_times": ["a search for a fragment's layers with the learned potential PET-MAD (178 atoms): 8,970 s on 16 vCPUs (AMD EPYC).", "anneals by molecular dynamics, and relaxations with a learned potential, and not DFT (136 atoms): 132 s on one shared H100.", "relaxations with a learned potential, and not DFT (136 atoms): 3 s on one shared H100.", "rev-vdW-DF2 relaxation of a slab in our DFT code, 5 runs (136 atoms): 249 to 737 s each on 16 vCPUs (AMD EPYC, Intel Xeon).", "rev-vdW-DF2 single point on a slab in our DFT code, with a search for lower electronic states, 3 runs (136 to 138 atoms): 41 to 938 s each on 16 vCPUs (AMD EPYC).", "a search for a fragment's poses with the learned potential PET-MAD (82 atoms): 227 s on 16 vCPUs (AMD EPYC).", "a search for a step's saddles with the learned potential PET-MAD, 2 runs (82 to 138 atoms): 1,114 to 4,118 s each on 16 vCPUs (Intel Xeon).", "a search for a fragment's poses among spectators with the learned potential PET-MAD (138 atoms): 644 s on 16 vCPUs (AMD EPYC).", "rev-vdW-DF2 search for a saddle and its ends in our DFT code, with the learned potential PET-MAD choosing the steps (138 atoms): 1,199 s on 16 vCPUs (AMD EPYC).", "r²SCAN+rVV10 single point on a slab in our DFT code, with a search for lower electronic states, 2 runs (136 to 138 atoms): 219 to 293 s each on 16 vCPUs (AMD EPYC).", "optB88-vdW single point on a slab in our DFT code, with a search for lower electronic states, 2 runs (136 to 138 atoms): 66 to 103 s each on 16 vCPUs (AMD EPYC, Intel Xeon).", "RPBE single point on a slab in our DFT code, with a search for lower electronic states, 2 runs (136 to 138 atoms): 67 to 96 s each on 16 vCPUs (AMD EPYC).", "rev-vdW-DF2 force constants of an adsorbate by finite differences in our DFT code (138 atoms): 293 s on 16 vCPUs (Intel Xeon)."]}